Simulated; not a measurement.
{"series": "Al(CH3)F* → AlF* + CH3*, on the clean faces of conductors", "what_changes": "the face", "about": "These values are gathered from the members' own records, and the series may have further members that aren't given here. A pair of members is compared in the methods that have both. The methods disagree on it if two put it in opposite orders, each by more than any stated margin, and it's otherwise too close to tell if one is within that margin. Signs are counted likewise. A percentage is null where the mean size is within the margin. Agreement between methods doesn't show that they're right.", "quantities": [{"quantity": "the reaction's energy, in eV", "methods_and_checks": ["Plane-wave PAW DFT. rev-vdW-DF2 made the structures and vibrations, from starts that learned potentials proposed, and r²SCAN+rVV10, optB88-vdW and RPBE are single points on those structures. optB88-vdW is close kin to rev-vdW-DF2, so their agreement shows little, and RPBE has no dispersion, so it binds large fragments too weakly. A star marks what is adsorbed. Each fragment is alone in its cell on a clean face, where a film that grows is crowded and rough. Energies are electronic, with no zero-point energy unless they say so. Against 9 binding energies of H, O and small molecules on Ru, Rh and Ir, derived from measurements, the mean absolute error was 0.33 eV (29% of the mean size) in rev-vdW-DF2, 0.49 (43%) in r²SCAN+rVV10, 0.33 (29%) in optB88-vdW and 0.29 (25%) in RPBE. In rev-vdW-DF2, all of them were too strong. RPBE's error is mostly that of NH₃ and two alkanes, which it binds too weakly or not at all. In rev-vdW-DF2, 7 differences between them of over 0.2 eV (0.61 on average) were 25% off, and 100% had the right sign. So rev-vdW-DF2 missed our pass mark (0.2 eV and 25%, with differences under 50% off and 85% right in sign). Trends between faces are barely tested. No measured case had a halogen, a precursor or a large ligand, or was on Mo or a compound. In all 26 whole reactions that were checked against tabulated enthalpies (of metal halides, carbonyls and RuO₄), all four methods put the way from the gaseous precursor to the film too far uphill, by a mean 1.6 to 1.9 eV a molecule (47% to 57% of the mean size). Their spread doesn't show this error, and how it's shared among the steps is unknown."], "members": [{"member": "Al₃Ta(110)", "rev-vdW-DF2": 0.83, "r²SCAN+rVV10": 1.04, "optB88-vdW": 0.83, "RPBE": 0.65}, {"member": "Al₃Ti(110)", "rev-vdW-DF2": 0.65, "r²SCAN+rVV10": 0.76, "optB88-vdW": 0.65, "RPBE": 0.57}, {"member": "CoAl(110)", "rev-vdW-DF2": -0.3, "r²SCAN+rVV10": -0.5, "optB88-vdW": -0.14, "RPBE": -0.1}, {"member": "D0₂₃-ZrAl₃(110)", "rev-vdW-DF2": 0.6, "r²SCAN+rVV10": 0.61, "optB88-vdW": 0.62, "RPBE": 0.49}, {"member": "IrAl(110)", "rev-vdW-DF2": 0.06, "r²SCAN+rVV10": 0.03, "optB88-vdW": 0.15, "RPBE": 0.09}, {"member": "Mo(110)", "rev-vdW-DF2": -0.63, "r²SCAN+rVV10": -0.67, "optB88-vdW": -0.51, "RPBE": -0.41}, {"member": "Mo(111)", "rev-vdW-DF2": 0.0, "r²SCAN+rVV10": 0.0, "optB88-vdW": 0.02, "RPBE": 0.09}, {"member": "Mo(321)", "rev-vdW-DF2": -0.59, "r²SCAN+rVV10": -0.62, "optB88-vdW": -0.58, "RPBE": -0.62}, {"member": "NiAl(100)", "rev-vdW-DF2": -0.33, "r²SCAN+rVV10": -0.26, "optB88-vdW": -0.34, "RPBE": -0.4}, {"member": "NiAl(110)", "rev-vdW-DF2": 0.75, "r²SCAN+rVV10": 0.66, "optB88-vdW": 0.87, "RPBE": 0.88}, {"member": "Ni₂Al₃(10-11)", "rev-vdW-DF2": -0.28, "r²SCAN+rVV10": -0.18, "optB88-vdW": -0.29, "RPBE": -0.4}, {"member": "Pt(111)", "note": "Al(CH3)F* is 0.49 eV higher in rev-vdW-DF2 in the lowest pose found with no bond past the usual limit.", "rev-vdW-DF2": -0.37, "r²SCAN+rVV10": -0.36, "optB88-vdW": -0.38, "RPBE": -0.4}, {"member": "Rh(100)", "rev-vdW-DF2": -0.63, "r²SCAN+rVV10": -0.59, "optB88-vdW": -0.65, "RPBE": -0.67}, {"member": "Rh(111)", "rev-vdW-DF2": -0.21, "r²SCAN+rVV10": -0.21, "optB88-vdW": -0.11, "RPBE": -0.04}, {"member": "Rh(211)", "rev-vdW-DF2": -0.96, "r²SCAN+rVV10": -1.03, "optB88-vdW": -0.88, "RPBE": -0.97}, {"member": "RhAl(110)", "rev-vdW-DF2": 0.16, "r²SCAN+rVV10": 0.07, "optB88-vdW": 0.3, "RPBE": 0.32}, {"member": "Ru(0001)", "rev-vdW-DF2": -0.53, "r²SCAN+rVV10": -0.51, "optB88-vdW": -0.43, "RPBE": -0.4}, {"member": "RuAl(100)", "rev-vdW-DF2": 0.41, "r²SCAN+rVV10": 0.78, "optB88-vdW": 0.39, "RPBE": 0.41}, {"member": "RuAl(110)", "rev-vdW-DF2": -0.24, "r²SCAN+rVV10": -0.24, "optB88-vdW": -0.16, "RPBE": -0.1}, {"member": "W(110)", "rev-vdW-DF2": -0.65, "r²SCAN+rVV10": -0.77, "optB88-vdW": -0.5, "RPBE": -0.46}, {"member": "γ-TiAl(110)", "rev-vdW-DF2": 0.59, "r²SCAN+rVV10": 0.68, "optB88-vdW": 0.58, "RPBE": 0.51}], "agreement": {"margin": 0.05, "all methods but RPBE": {"on_each_member's_sign": {"agree": 19, "disagree": 0, "too_close_to_tell": 2}, "on_each_pair's_order": {"agree": 178, "disagree": 11, "too_close_to_tell": 21}}, "all methods": {"on_each_member's_sign": {"agree": 18, "disagree": 0, "too_close_to_tell": 3}, "on_each_pair's_order": {"agree": 171, "disagree": 12, "too_close_to_tell": 27}}, "r²SCAN+rVV10 against rev-vdW-DF2": {"on_each_member's_sign": {"agree": 19, "disagree": 0, "too_close_to_tell": 2}, "on_each_pair's_order": {"agree": 183, "disagree": 5, "too_close_to_tell": 22}, "mean_difference": 0.0171, "mean_absolute_difference_as_percent_of_the_mean_size": 17.4, "mean_absolute_difference_in_changes_between_members_as_percent_of_their_mean_size": 20.8}, "optB88-vdW against rev-vdW-DF2": {"on_each_member's_sign": {"agree": 20, "disagree": 0, "too_close_to_tell": 1}, "on_each_pair's_order": {"agree": 192, "disagree": 1, "too_close_to_tell": 17}, "mean_difference": 0.0529, "mean_absolute_difference_as_percent_of_the_mean_size": 13.0, "mean_absolute_difference_in_changes_between_members_as_percent_of_their_mean_size": 11.7}, "RPBE against rev-vdW-DF2": {"on_each_member's_sign": {"agree": 19, "disagree": 0, "too_close_to_tell": 2}, "on_each_pair's_order": {"agree": 185, "disagree": 2, "too_close_to_tell": 23}, "mean_difference": 0.0338, "mean_absolute_difference_as_percent_of_the_mean_size": 22.6, "mean_absolute_difference_in_changes_between_members_as_percent_of_their_mean_size": 23.0}}}, {"quantity": "the barrier, as the rise from the reactants to the highest of them, the top and the products, in eV", "methods_and_checks": ["Plane-wave PAW DFT. rev-vdW-DF2 made the structures and vibrations, from starts that learned potentials proposed, and r²SCAN+rVV10, optB88-vdW and RPBE are single points on those structures. optB88-vdW is close kin to rev-vdW-DF2, so their agreement shows little, and RPBE has no dispersion, so it binds large fragments too weakly. A star marks what is adsorbed. Each fragment is alone in its cell on a clean face, where a film that grows is crowded and rough. Energies are electronic, with no zero-point energy unless they say so. Against 15 barriers of small molecules on Ru, Rh, Ir and NiAl, derived from measurements (three are those of functionals that match molecular beams, one of them RPBE), the mean absolute error was 0.41 eV (46% of the mean size) in rev-vdW-DF2, 0.50 (55%) in r²SCAN+rVV10, 0.35 (39%) in optB88-vdW and 0.16 (18%) in RPBE. On average rev-vdW-DF2 put the 7 from the gas 0.56 eV (77%) too low, the 5 splittings on the surface 0.29 eV (31%) too low and the 3 recombinations 0.28 eV (22%) too high. In rev-vdW-DF2, 29 differences between them of over 0.2 eV (0.87 on average) were 58% off, and 86% had the right sign. So rev-vdW-DF2 missed our pass mark (0.2 eV and 25%, with differences under 50% off and 85% right in sign). RPBE met it. Trends between faces are barely tested. No measured case had a halogen, a precursor or a large ligand, or was on Mo or a silicide. In all 26 whole reactions that were checked against tabulated enthalpies (of metal halides, carbonyls and RuO₄), all four methods put the way from the gaseous precursor to the film too far uphill, by a mean 1.6 to 1.9 eV a molecule (47% to 57% of the mean size). Their spread doesn't show this error, and how it's shared among the steps is unknown."]}]}